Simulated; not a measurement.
{"formula": "Ag2CdTiS4", "space_group": "I-42m", "property": "electric field gradients and quadrupole couplings", "method": {"name": "r²SCAN", "program": "dft", "known_error": "In our tests on 74 crystals, 83 quadrupole couplings of various elements lay typically 10% from the measured ones, and within 25% four times in five, though small ones can be far off."}, "notes": ["The gradients are for atoms at rest. Vzz is the tensor's principal value of largest size. A coupling is the size of eQVzz/h, for the isotope's tabulated quadrupole moment Q (Stone, IAEA, INDC(NDS)-0833, 2021).", "The remaining notes are on the crystal's structure and ground state.", "r²SCAN puts Cu's and Ag's filled d levels too high, so such a compound's gap is typically 0.6 to 1.1 eV too narrow, and can close."], "structure": {"cell": {"a": 5.69, "c": 11.516}, "sites": [["Ag", "4d", 0, 0.5, 0.25], ["Cd", "2a", 0, 0, 0], ["Ti", "2b", 0, 0, 0.5], ["S", "8i", 0.2296, 0.2296, 0.3837]], "relaxed_in": "r²SCAN", "starting_structure": "a calculated one from the Alexandria database"}, "values": {"sites": {"Ag": {"Vzz_1e21_V_per_m2": -2.72, "asymmetry": 0.0}, "Cd": {"Vzz_1e21_V_per_m2": 5.58, "asymmetry": 0.0}, "Ti": {"Vzz_1e21_V_per_m2": 0.92, "asymmetry": 0.0, "Vzz_axis": "along c", "isotope": "49Ti", "quadrupole_coupling_size_MHz": 5.48, "highest_NQR_line_MHz": 1.17}, "S": {"Vzz_1e21_V_per_m2": 2.37, "asymmetry": 0.24, "isotope": "33S", "quadrupole_coupling_size_MHz": 3.98, "highest_NQR_line_MHz": 2.01}}}, "ground_state": {"method": "r²SCAN", "program": "dft", "energy_above_hull_meV_per_atom": 27, "magnetic_order": "none"}, "run_times": {"this_property": ["r²SCAN single point with electric field gradients (8 atoms, 200 k-points): 16 s on 4 vCPUs (Intel Xeon)."]}}